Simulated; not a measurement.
{"formula": "La12Rh6Sn", "space_group": "Im-3", "property": "plasma frequency and Fermi velocity", "method": {"name": "r²SCAN", "program": "The DFT code and BoltzTraP2 26.3.1", "known_error": "In our tests on 28 metals, its plasma frequencies missed the measured ones by 13% in the median and were mostly too high, most of all in the magnets Fe and FeSn, at 1.7 and 2.6 times the measured."}, "notes": ["BoltzTraP2 interpolated the bands from 433 irreducible k-points. The sums over the Fermi surface are at 300 K, without spin–orbit coupling. The plasma frequency is Drude's, unscreened. All electrons are taken to have one mean free path λ, which isn't calculated. Correlations that make electrons heavier are left out."], "structure": {"cell": {"a": 10.372}, "sites": [["La", "24g", 0, 0.1828, 0.3111], ["Rh", "12e", 0.1394, 0, 0.5], ["Sn", "2a", 0, 0, 0]], "relaxed_in": "r²SCAN", "starting_structure": "a calculated one from the Alexandria database"}, "values": {"plasma_frequency_eV": 2.05, "rms_fermi_velocity_1e5_m_per_s": 2.69, "resistivity_times_mean_free_path_1e-16_ohm_m2": 33.1}, "ground_state": {"method": "r²SCAN", "program": "dft", "energy_above_hull_meV_per_atom": 23, "magnetic_order": "none"}, "notes_on_the_results": {"notes": ["On their own k-mesh, these sums have 0.65 states per eV and atom at the Fermi level."]}, "run_times": {"this_property": ["r²SCAN single point with band energies, 9 runs (19 atoms, 5×5×5 k-mesh): from 14 s (bands at 18 k-points) to 3.2 min (bands at 320 k-points) on 16 vCPUs, summing to 10 min.", "BoltzTraP2, band interpolation and Boltzmann transport, 5 runs (19 atoms, 9 bands): from 3 s (18 irreducible k-points) to 7 s (433 irreducible k-points) on 4 vCPUs (AMD EPYC), summing to 21 s.", "Together these used 2.7 vCPU-hours."]}}